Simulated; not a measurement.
{"formula": "K2CeCl6", "space_group": "C2/m", "property": "band gap", "method": {"name": "HSE06, without phonons or spin–orbit coupling, but for the values that name the coupling", "program": "dft", "known_error": "In our three tests on gaps that end in an empty f level, HSE06 without spin–orbit coupling lay 0 to 1.1 eV above the measured optical gap."}, "notes": ["Coordinates of k are in the reciprocal axes of the conventional cell."], "structure": {"cell": {"a": 12.414, "b": 7.13, "c": 7.379, "beta": 125.54}, "sites": [["K", "4i", 0.2401, 0, 0.7279], ["Ce", "2a", 0, 0, 0], ["Cl", "4i", 0.2512, 0, 0.1614], ["Cl", "8j", 0.0466, 0.2541, 0.2933]], "relaxed_in": "r²SCAN+rVV10", "starting_structure": "a calculated one, made by putting other elements into a structure from the Materials Project or the Crystallography Open Database and relaxing it with the learned potential PET-OMat"}, "values": {"band_gap_eV": 3.36, "gap_type": "direct", "valence_top_at": "zone-boundary point k = (1, 0, 0)", "conduction_bottom_at": "zone-boundary point k = (1, 0, 0)", "least_direct_gap_eV": 3.36, "band_gap_with_spin_orbit_eV": 3.28}, "ground_state": {"method": "r²SCAN+rVV10", "program": "dft", "energy_above_hull_meV_per_atom": 13, "band_gap_eV": 1.99, "magnetic_order": "none"}, "notes_on_the_results": {"notes": ["The conduction bands are as low at Γ, to within 0.01 eV.", "The gap with spin–orbit coupling is HSE06's, less the 0.08 eV that the coupling takes from the gap in r²SCAN on this structure.", "The remaining notes are on the crystal's structure and ground state.", "The crystal lies 13 meV per atom above another structure of this formula, one from Alexandria in space group P2_1/c."]}, "run_times": {"this_property": ["HSE06 single point with band energies (9 atoms, 45 k-points, bands at 5 k-points): 2.2 min on 16 vCPUs (Intel Xeon).", "r²SCAN single point, 2 runs (9 atoms): 10 s (45 k-points) and 35 s (144 k-points) on 4 vCPUs (Intel Xeon).", "r²SCAN single point with band energies, 2 runs (9 atoms, 45 k-points): 11 s (bands at 10 k-points) and 37 s (bands at 77 k-points) on 4 vCPUs (Intel Xeon).", "r²SCAN+SOC single point with band energies (9 atoms, 45 k-points, with a search for the band edges over many further k-points): 12 s on 16 vCPUs (Intel Xeon).", "Together these used 44 vCPU-minutes.", "Of these, the runs added for a study of the band edges with spin–orbit coupling (methods run: r²SCAN, r²SCAN+SOC) used 9.4 vCPU-minutes.", "A calculation may also rest on runs that weren't added for it."]}}